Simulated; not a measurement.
{"film": "amorphous In–Ga–Zn oxide (In:Ga:Zn = 2:3:1)", "defect": "one added H", "series": "Added H atoms in amorphous In–Ga–Zn oxide (In:Ga:Zn = 2:3:1), from site to site", "method": "Plane-wave PAW DFT in our DFT code, at the one k-point (¼, ¼, ¼) and at the film's own fixed lattice. r²SCAN found the structures, with the middle of a smooth cutoff at 330 eV in the searches and then at 540 eV. HSE06, DD-PBE0 and HISS are single points at those structures, at 510 eV. DD-PBE0 has 1/ε∞ = 0.282 of exact exchange, by the film's calculated ε∞, and HISS is a double range-separated hybrid. An even number of electrons was relaxed without spin, and then tested for a lower magnetic state in r²SCAN, but in the hybrids only at saddles with a narrow gap. \"HSE06, relaxed\" is no single point, but has each structure converged again in HSE06. At each charge DFT relaxed starting structures about the site, and for a full shell that stayed there a learned potential proposed more. The lowest form at the site was taken, which needn't be the lowest in the cell. Where hops were searched, it then settled, step by step, into any lower minimum that it reaches with its electrons kept, either over less than 0.2 eV or, if that minimum is no hop away, by a way no higher than its lowest hop. Values are for the settled form unless they say otherwise. H was searched throughout one sphere, of radius 3.5 Å about an O, so its forms lie at different places. At +1 it's a hydroxyl. At −1 it was searched as H⁻ on metal, and separately as a hydroxyl beside two electrons that metals trap within 4.2 Å of the H, and a level takes the lower of those in each method unless it says otherwise. That second search mostly began by drawing two metals together as the O between them made way. It had no learned potential, hops or settling, so how fast its form arises is unknown, and charge 0 wasn't started from it. A formation energy has the Fermi level at the conduction edge, counts O from ½O₂ and H from ½H₂ at rest, and has Kumagai and Oba's correction for a charge's images. A level (q/q′) is the Fermi level at which those charges tie. Levels are counted from the same method's conduction edge in the perfect cell, with its atoms at rest, so a negative one is in the gap and a positive one in the band. That edge is at Γ, from a 2×2×2 mesh. Electrons that spread over more than a quarter of the atoms are the band's, and give no value. Atoms' shares and charges, lengths and harmonic wavenumbers are r²SCAN's. A free energy adds the ideal gas and three modes for each atom that comes or goes, and no other change in the film's vibrations or edges. To see whether the glass itself had relaxed, each full shell's form was undone, with any missing O put back in the best of up to 25 holes. A form one hop away wasn't, and may include such a gain. It's the end of one of the lowest few hops, and others may end lower. In, Ga and Zn count as bonded to O within 2.65, 2.35 and 2.5 Å, and to H within 2.45, 2.2 and 2.25. A bond to O is broken or made if it passes that by 0.15 Å on both sides. Coordinates are in Å from the O, the vacant site, the H or the middle of two H.", "film's_making": "The film is modelled by 8 cubic, periodic and stoichiometric cells of 174 atoms, with no surface and no hydrogen of their own. A learned potential cooled each from a melt, at 10 K/ps from 1,900 to 700 K, at no pressure. r²SCAN relaxed the cells to zero pressure, though a cube keeps a shear stress of about 1 GPa, and aged them: it put a vacancy (neutral, and +2) or a proton at each O, or a hydride beside each metal atom, relaxed, undid that and relaxed again, and kept any form that was over 0.04 eV lower with no O–O or metal–metal bond. A wider search can still find lower ones. A sputtered or ALD film isn't made so, and its structure may differ.", "known_errors": "At 34 sites r²SCAN's search was repeated with twice the effort and another seed. Of their 60 forms, 49 kept their energy within 0.05 eV. Seven came out lower, by up to 0.4 eV (about 30% of r²SCAN's gap), and four higher, by up to 0.75. Forms in five compositions were relaxed again in cells eight times as large, in r²SCAN at the lower cutoff and with no new search. Some bare vacancies then gave their electrons to the band, and fell by 0.4 to 1.5 eV (30% of r²SCAN's gap or more), so the small cell can hold forms that a film wouldn't. They were all three neutral ones whose filled level lay within 0.3 eV of the conduction edge, three of 13 from there to 0.7, and seven of nine at +1 within 0.6, but none of 13 deeper forms. With electrons kept at the defect, 39 levels moved by 0.05 eV (root mean square; 4% of that gap), and 81 formation energies by 0.06, but 20 others, in which more than five atoms move over 0.5 Å, by 0.18 (15%). At the same structures, 16 r²SCAN levels differed in VASP by 0.04 eV, and 40 formation energies by 0.07 (root mean squares; 3 and 5% of the gap). From each method's conduction edge, 29 levels lay on average 0.57 eV higher in r²SCAN than in the RPA with G₀W₀'s edge, and 0.40 higher in HSE06 (19 and 14% of G₀W₀'s gap). DD-PBE0's and HISS's differed from the RPA's by 2 and 5% of it (root mean squares), though their gaps are 17% wider. Those tests were made before the hydroxyl was searched at −1. With about twice the starts its energy stayed within 0.05 eV at 17 of 24 sites, fell at six, by up to 0.3 eV (about 25% of r²SCAN's gap), and rose at one, by 0.4. A site then also starts from the whole cell's other minima, which lowered about one in eight, by a median of 0.3 eV and up to 1.2. Others may be missed by as much. In cells eight times as large, 20 forms with two electrons trapped beside one H were relaxed again too. Five of the nine whose filled level lay over r²SCAN's conduction edge or within 0.3 eV of it gave them to the band, but none of 11 deeper ones. With their electrons kept, their levels moved by 0.05 eV (root mean square; 3% of r²SCAN's gap). With the hydroxyl, 13 r²SCAN levels differed in VASP by 0.02 eV (2% of the gap), and 11 lay on average 0.57 eV over the RPA's, HSE06's 0.36 over, DD-PBE0's 0.04 under and HISS's 0.06 over (19, 12, 1 and 2% of G₀W₀'s gap). The correction for images puts its whole charge at the H, which by a model of two point charges lowers its level by about 0.02 eV.", "lab_check": "We found no measured thermodynamic level or formation energy of this defect in an amorphous film, so those and their trends with composition are unchecked. r²SCAN and HSE06 make H a shallow donor in crystalline ZnO, In₂O₃ and β-Ga₂O₃, as H or muonium is observed to be, while DD-PBE0 and HISS put its (+1/−1) level 0.3 eV under β-Ga₂O₃'s conduction edge. In dense amorphous InGaZnO₄ each method makes the lowest H⁺ stabler than the lowest H⁻ up to the conduction edge, in all eight cells, and in HSE06 no neutral atom was stable at any of 58 sites, as measured carriers and muons imply. A hydroxyl beside two trapped electrons, which was searched after that check, is stabler than the cell's lowest H⁺ at the edge in one of them in DD-PBE0 and HISS, and in none in r²SCAN or HSE06. With no bar set, H⁻'s filled level there (at the 50 or so sites where it stood out from the valence band) was on average 27% shallower in HSE06 than a measured state that grows with H but may be OH's, and 3 to 6% deeper in HISS and DD-PBE0. Five of hydrogen's harmonic wavenumbers in crystalline ZnO and In₂O₃ were 5.3% from measured ones in r²SCAN (root mean square, with the stretches' anharmonicity taken out), which just misses our bar of 5%. HSE06's gap of amorphous InGaZnO₄ is 21% under measured ones, and DD-PBE0's and HISS's are 8 to 9% over.", "cell": {"atoms": "In24 Ga36 Zn12 O102", "side_Å": 13.04, "film's_density_g/cm³": 5.81}, "site": "cell 4, site 168, an O that was chosen at random, apart from its cell's others", "cell's_gap_eV": {"r²SCAN": 1.7, "HSE06": 2.83, "DD-PBE0": 3.84, "HISS": 3.78, "HSE06, relaxed": 2.9}, "calculated_static_permittivity_in_the_correction": 12.9, "charges": [{"charge": "+1", "starting_structures": "53, of which 10 went to another place or bonding", "hydrogen_is": "a hydroxyl", "hydrogen": [{"nearest_O_Å": 0.984, "next_O_Å": 1.94, "between_those_O_Å": 2.9, "nearest_O's_metals": "In at 2.23 Å (6 O), In at 2.26 Å (5 O), In at 2.40 Å (6 O)", "Bader_charge_e": 0.6}], "from_the_chosen_site_Å": 3.1, "film's_change": {"furthest_move": "Zn by 0.91 Å", "move_over_0.5_Å": "1 Zn, 5 O, 1 In and 1 Ga", "bonds_broken": "2 In–O, 2 Ga–O and 1 Zn–O", "bonds_made": "4 In–O and 1 Zn–O"}, "atoms_within_3.5_Å_xyz": "H 0.00 0.00 0.00; O 0.80 0.46 -0.35; O -1.18 -1.13 1.04; O -1.43 1.79 0.78; Ga -1.50 0.40 2.00; In 1.05 -0.78 -2.23; In 0.29 2.60 -0.03; In 2.57 -0.61 0.86; O -0.82 -1.53 -2.45; O 2.36 -1.65 -0.97; O 1.46 -2.29 1.65; O -2.95 -0.15 -1.19; Zn -2.75 -1.63 -0.08; In -0.49 -3.07 1.25", "H's_wavenumbers_cm⁻¹": [3400, 1071, 856], "of_which_the_images'_correction_in_r²SCAN_eV": 0.1}, {"charge": "0", "searched_without": "any start from the hydroxyl beside trapped electrons, which with one electron may be a form too, and the lowest", "starting_structures": "2, of which 2 gave electrons to the conduction band", "no_form": "r²SCAN found none here, and the hybrids weren't tried."}, {"charge": "−1", "searched_as": "H⁻ on metal", "starting_structures": "45, of which 10 went to another place or bonding and 4 gave electrons to the conduction band", "hydrogen_is": "H on metal", "hydrogen": [{"nearest_O_Å": 2.55, "its_metals": "In at 1.96 Å (5 O), In at 2.02 Å (4 O)", "Bader_charge_e": -0.49}], "from_the_chosen_site_Å": 2.43, "film's_change": {"furthest_move": "O by 0.66 Å", "move_over_0.5_Å": "1 O"}, "atoms_within_3.5_Å_xyz": "H 0.00 0.00 0.00; In -0.63 -0.66 1.73; In 0.36 1.67 -1.07; O -2.27 -1.17 -0.04; Ga -1.65 -0.84 -1.85; O 1.29 0.14 2.30; O -1.18 0.91 -2.22; O 2.38 1.23 -0.65; O -1.77 1.06 2.10; O 0.63 2.95 0.52; O 0.18 -2.63 1.72; Zn -3.04 0.67 0.63; O -0.38 -1.93 -2.51; In 2.27 1.90 1.48; Ga 3.11 -0.27 -1.45; In 2.06 -2.68 0.90", "H's_wavenumbers_cm⁻¹": [1286, 849, 641], "highest_filled_Kohn–Sham_level_with_over_8%_on_H,_where_near_or_over_the_valence_edge_eV": {"r²SCAN": -1.53, "HSE06": -2.43, "DD-PBE0": -3.4, "HISS": -3.25, "HSE06, relaxed": -2.4}, "of_which_the_images'_correction_in_r²SCAN_eV": 0.1, "to_add_for_a_free_energy_eV": {"for its H, against 0.05 bar of H₂": {"100 °C": 0.29, "250 °C": 0.41}}}, {"charge": "−1", "searched_as": "a hydroxyl beside two trapped electrons", "starting_structures": "100, of which 28 gave electrons to the conduction band, 8 went to another place or bonding and 5 trapped their charge elsewhere in the film", "hydrogen_is": "a hydroxyl", "hydrogen": [{"nearest_O_Å": 0.983, "next_O_Å": 1.84, "between_those_O_Å": 2.8, "nearest_O's_metals": "In at 2.29 Å (6 O), In at 2.38 Å (5 O), In at 2.41 Å (6 O)", "Bader_charge_e": 0.58}], "trapped_electrons": {"of_the_highest_filled_level": "In with 4 O has 13% (and gains 0.56 e), Zn with 3 O has 13% (and gains 0.37 e), Zn with 3 O has 12% (and gains 0.30 e)", "closest_of_those_metals": "Zn–Zn at 2.62 Å, against 3.15 in the perfect film"}, "from_the_chosen_site_Å": 2.88, "film's_change": {"furthest_move": "O by 3.41 Å", "move_over_0.5_Å": "7 O, 3 In and 1 Ga", "bonds_broken": "3 In–O, 1 Ga–O and 2 Zn–O", "bonds_made": "7 In–O"}, "atoms_within_3.5_Å_xyz": "H 0.00 0.00 0.00; O 0.17 0.61 0.75; O -0.74 -0.81 -1.49; Ga -2.09 0.28 -0.93; In 0.08 2.80 -0.18; In 1.56 -0.70 2.22; O -1.62 2.06 -1.04; O -2.71 0.04 0.89; In -1.20 0.46 2.59; O 1.89 0.70 -2.08; O 2.84 -0.48 0.64; Ga 2.75 0.94 -0.50; Zn 0.38 -0.05 -2.99; Zn -0.30 -2.71 -1.34; O -0.30 -1.49 2.63; Zn -0.62 -2.86 1.26; O 2.15 2.55 0.24", "H's_wavenumbers_cm⁻¹": [3349, 1050, 913], "trapped_electrons'_Kohn–Sham_level_eV": {"r²SCAN": -1.06, "HSE06": -1.79, "DD-PBE0": -2.72, "HISS": -2.43, "HSE06, relaxed": -1.75}, "of_which_the_images'_correction_in_r²SCAN_eV": 0.1, "relaxed_at_+1,_in_r²SCAN_at_the_lower_cutoff": {"over_the_form_given_at_+1_eV": -0.04, "film's_furthest_atom_from_its_first_place_Å": 3.37}}], "notes": ["At charge +1, the film doesn't go back once the defect is undone, but in r²SCAN stays 0.07 eV over where it began.", "In the second form at −1, the film doesn't go back once the defect is undone, but in r²SCAN stays 0.20 eV over where it began."], "note_on_the_runs": "A run of rough relaxations has up to four, with the time of all and the steps of the longest.", "run_times": ["rough r²SCAN relaxations of a search, in our DFT code, 28 runs (174 to 175 atoms): 39 to 472 s each on 8 vCPUs (AMD EPYC, Intel Xeon).", "relaxations with a learned potential, and not DFT, 2 runs (175 atoms): 3 to 8 s each on one shared H100.", "rough r²SCAN relaxations of a search, in our DFT code, 31 runs (174 to 175 atoms): 106 to 2,656 s each on 4 vCPUs (AMD EPYC, Intel Xeon).", "r²SCAN relaxation and single point, in our DFT code, 5 runs (174 to 175 atoms): 353 to 700 s each on 8 vCPUs (Intel Xeon).", "single points in HSE06, DD-PBE0, HISS, with the search for lower states, in our DFT code, 3 runs (175 atoms): 43 to 64 s each on one H100.", "HSE06 relaxation and single point, in our DFT code, 3 runs (175 atoms): 24 to 32 s each on one H100.", "r²SCAN force constants by finite differences, in our DFT code, 3 runs (175 atoms): 216 to 830 s each on 8 vCPUs (AMD EPYC, Intel Xeon).", "the molecule H₂ in each method, in our DFT code (2 atoms): 59 s on one H200.", "rough r²SCAN relaxations of a search, in our DFT code (174 atoms): 9 s on one H200.", "r²SCAN relaxation and single point, in our DFT code (174 atoms): 19 s on one H200.", "single points in HSE06, DD-PBE0, HISS, with the search for lower states, in our DFT code (174 atoms): 41 s on one H200.", "HSE06 relaxation and single point, in our DFT code (174 atoms): 30 s on one H200.", "single points in r²SCAN, HSE06, DD-PBE0, HISS, with the search for lower states, in our DFT code (174 atoms): 136 s on one H200.", "single points in HSE06, with the search for lower states, in our DFT code (174 atoms): 39 s on one H200."]}